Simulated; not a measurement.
{"formula": "CsEuZnSe3", "space_group": "Cmcm", "property": "magnetic moments under pressure", "method": {"name": "r²SCAN+rVV10, from cells of slightly less and more volume with the shape and atoms relaxed, at 0 K", "program": "dft", "known_error": "In our tests of r²SCAN on three strongly magnetic metals, the net moment's fall with pressure was within 12% of the measured one in two of them, but three times too small in YFe₂, and in 29 crystals whose d ln m/d ln V was 1 or more, another meta-GGA found no magnetic order in half, and typically differed by a factor of two in the rest."}, "notes": ["The remaining notes are on the crystal's structure and ground state.", "r²SCAN puts Eu's filled 4f levels too high, which narrows the gap of a compound of divalent Eu or closes it, and its volume can be 5% too small."], "caution": "The crystal's structure or ground state is in some doubt; see the notes after the results.", "structure": {"cell": {"a": 4.204, "b": 15.626, "c": 11.234}, "sites": [["Cs", "4c", 0, 0.261, 0.25], ["Eu", "4a", 0, 0, 0], ["Zn", "4c", 0, 0.5412, 0.25], ["Se", "4c", 0, 0.9476, 0.25], ["Se", "8f", 0, 0.3786, 0.5644]], "relaxed_in": "r²SCAN+rVV10", "starting_structure": "a calculated one, made by putting other elements into a structure from the Materials Project or the Crystallography Open Database and relaxing it with the learned potential PET-OMat"}, "values": {"log_moment_slope_with_log_volume": 0.07, "hydrostatic_bulk_modulus_GPa": 24.0}, "ground_state": {"method": "r²SCAN+rVV10", "program": "dft", "energy_above_hull_meV_per_atom": 22, "magnetic_order": "antiferromagnetic", "kind_of_order_is_decided_in_this_method": false}, "notes_on_the_results": {"notes": ["With 2% less and more volume (steps of 0.02 in ln V), and the shape and atoms relaxed, in the same magnetic order, the pressure changes by +0.51 and −0.46 GPa, which is a bulk modulus of 24.0 GPa. Each 1% of volume changes a by 0.24%, b by 0.53% and c by 0.23%.", "The integral of the spin density's size, which is 1.18 μB per atom, changes by −0.14% when squeezed and by +0.14% when stretched, so d ln m/d ln V is 0.07.", "The remaining notes are on the crystal's structure and ground state.", "The magnetic order is undecided, since the lowest states are too close to rank with confidence.", "r²SCAN+rVV10 can choose the wrong magnetic order in a metal."]}, "run_times": {"this_property": ["r²SCAN+rVV10 relaxation in a fixed cell, 8 runs (24 atoms, 144 k-points, spin-polarised): from 94 s to 3.5 min (both of those: 3 steps) on 16 vCPUs (Intel Xeon), summing to 20 min."]}}